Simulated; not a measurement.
{"formula": "SrZrWO6", "space_group": "P-31c", "property": "electronic permittivity and Born charges", "method": {"name": "HSE06 perturbation theory, with the ions held, on the structure from r²SCAN", "program": "dft", "known_error": "In our tests of HSE06 on 19 crystals without moments, the electronic permittivity was typically 2% from the measured one, and at worst 35% too low."}, "notes": ["The indices and the reflectance, at normal incidence, hold well below the gap and above the vibrations, and the polarisability is by Clausius and Mossotti's relation. A single permittivity is a mean over directions, and the single index and the reflectance follow from the mean electronic permittivity. The principal indices are listed lowest first, and the birefringence is their spread.", "Tensors have x along a and y in the plane of a and b, and a Born tensor is that of the atom at its site's listed position, with a row for each direction of the field.", "The structure's stability wasn't tested in HSE06.", "The values leave out spin–orbit coupling.", "The remaining notes are on the crystal's structure and ground state.", "In a wide-gap oxide of Ti, V, Nb, Ta, Mo or W, the gap in r²SCAN is typically 0 to 15% below the measured edge of absorption, by our tests."], "structure": {"cell": {"a": 5.379, "c": 10.501}, "sites": [["Sr", "2b", 0, 0, 0], ["Zr", "2c", "1/3", "2/3", 0.25], ["W", "2d", "2/3", "1/3", 0.25], ["O", "12i", 0.0231, 0.3895, 0.6465]], "relaxed_in": "r²SCAN", "starting_structure": "a calculated one from the Alexandria database"}, "values": {"electronic_permittivity": 3.7, "refractive_index": 1.92, "principal_refractive_indices": [1.733, 2.011, 2.011], "birefringence": 0.278, "reflectance_below_the_gap": 0.1, "electronic_polarisability_Å3_per_formula_unit": 14.9, "electronic_permittivity_tensor": [[4.04, 0, 0], [0, 4.04, 0], [0, 0, 3.0]], "born_charges_e": [{"site": "Sr", "mean": 2.8, "tensor": [[2.59, -0.18, 0], [0.18, 2.59, 0], [0, 0, 3.21]]}, {"site": "Zr", "mean": 4.87, "tensor": [[6.14, 0, 0], [0, 6.14, 0], [0, 0, 2.33]]}, {"site": "W", "mean": 6.84, "tensor": [[7.91, 0, 0], [0, 7.91, 0], [0, 0, 4.71]]}, {"site": "O", "mean": -2.42, "tensor": [[-3.1, -1.13, -0.06], [-1.07, -2.45, -0.85], [-0.06, -0.76, -1.71]]}]}, "ground_state": {"method": "r²SCAN", "program": "dft", "energy_above_hull_meV_per_atom": 105, "magnetic_order": "none"}, "run_times": {"this_property": ["HSE06 single point (18 atoms, 12 k-points): 7 s on 16 vCPUs (AMD EPYC).", "HSE06 DFPT permittivity and Born charges with their ground state (18 atoms, 12 k-points, further k-points of its own for the field's response): 28 s on 16 vCPUs (AMD EPYC).", "Together these used 9.3 vCPU-minutes."]}}